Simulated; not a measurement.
{"formula": "Sr3CeTh2As6", "space_group": "C2/m", "property": "refractive index and optical absorption", "method": {"name": "r²SCAN+rVV10 by independent particles, moved to HSE06's gap, without excitons, local fields, phonons or spin–orbit coupling", "program": "dft", "known_error": "In our tests on 54 crystals with direct gaps over 1.2 eV, it missed the refractive index measured below the gap by 3% on average, while Abbe numbers were about a quarter too high, and absorption near the edge was often only half the measured."}, "notes": ["r²SCAN+rVV10 misplaces the f levels of Ce, so the transitions from or to them are unreliable.", "The onsets share the error of HSE06's gap. In our three tests on gaps that end in an empty f level, HSE06 without spin–orbit coupling lay 0 to 1.1 eV above the measured optical gap.", "The remaining notes are on the crystal's structure and ground state.", "r²SCAN leaves the 4f electron of trivalent Ce at the Fermi level, which can make an insulator a metal. A partly filled 4f shell has several states in r²SCAN, and a calculation can end in one that is up to 0.1 eV per atom above the lowest."], "caution": "Some of these results are doubtful; see the notes after them.", "values": {"refractive_index_at_long_wavelengths": 3.35, "electronic_permittivity": 11.2, "refractive_index_at_589_nm": 3.13, "refractive_index_at_589_nm_by_polarisation": {"at 4° from a": 3.18, "along b": 3.19, "nearly perpendicular to the ab plane": 3.06}, "birefringence_at_long_wavelengths": 0.321, "birefringence_at_589_nm": 0.133, "abbe_number": null, "onset_of_direct_absorption_at_1_per_μm_eV": 1.44, "onset_above_band_gap_eV": 0.58, "onset_of_direct_absorption_at_10_per_μm_eV": 1.6, "direct_absorption_at_589_nm_per_μm": 33, "efficiency_of_an_ideal_solar_cell_0.5_μm_thick_by_direct_absorption_percent": 16.7}, "structure": {"cell": {"a": 7.502, "b": 12.998, "c": 7.562, "beta": 109.31}, "sites": [["Sr", "2a", 0, 0, 0], ["Sr", "4g", 0, 0.3331, 0], ["Ce", "2d", 0, 0.5, 0.5], ["Th", "4h", 0, 0.1666, 0.5], ["As", "4i", 0.2455, 0, 0.7252], ["As", "8j", 0.24, 0.3351, 0.7255]], "relaxed_in": "r²SCAN+rVV10", "starting_structure": "a calculated one from the Alexandria database"}, "ground_state": {"method": "r²SCAN+rVV10", "program": "dft", "energy_above_hull_meV_per_atom": 1, "magnetic_order": "none"}, "notes_on_the_results": {"notes": ["Every transition is moved up by 0.54 eV, which makes the least direct gap 1.24 eV, as in HSE06. The band gap in HSE06 is 0.86 eV, and without phonons nothing is absorbed between the two.", "The transition across r²SCAN+rVV10's least direct gap, at Γ, is forbidden or nearly so: its Kane energy 2|p|²/m is under 0.01 eV. The first transition at that point whose mean Kane energy is 1 eV or more lies 1.71 eV higher.", "The polarisations' onsets lie close together: their spread, from where one reaches 1 per μm to where all do, is 0.01 eV.", "Up to 8 eV, the mean ε₂, smoothed by 0.1 eV, has peaks of 14 at 1.8 eV, 9.5 at 3.0 eV, 8.8 at 4.0 eV and 11 at 6.4 eV.", "Light of 589 nm lies above the direct gap, so the index there is the real part of a complex one, which we haven't tested and which can change fast with the wavelength. The mean index doesn't rise from 656 nm to 486, where it is 3.66 and 3.20, so it has no Abbe number.", "Sunlight (AM1.5G) offers 52.1 mA/cm² above the band gap of 0.86 eV, of which a film 500 nm thick on a mirror, with no reflection at its front, absorbs 32.1 by direct transitions. With only the radiative loss of a perfect absorber with that gap, a film's efficiency would be 16.7%. With so indirect a gap a real film also absorbs with a phonon's help, as silicon does, and could be far more efficient.", "Spin–orbit coupling, which is left out, narrows the least direct gap by 0.14 eV, and may move the onsets by as much.", "The remaining notes are on the crystal's structure and ground state.", "At its size, the gap in r²SCAN+rVV10 is typically 20 to 40% too narrow, by our tests, and can be under half the real one.", "Its Ce comes out tetravalent, with no moment, which is doubtful in a compound without N, O, F or Cl: in our tests Ce was trivalent in all 30 such compounds that had a gap and a measured structure, though most of their formulas ask for that. So the real crystal, if it exists, may have moments on Ce, and then a narrower gap or none, whatever the method's usual error."]}, "run_times": {"this_property": ["HSE06 single point with band energies (12 atoms, 45 k-points, bands at 8 k-points): 7.4 min on 16 vCPUs (Intel Xeon).", "r²SCAN+rVV10 single point with independent-particle optics (12 atoms, 96 k-points, 48-point k-mesh for the optics, 191 bands, k·p interpolation between the k-points): 71 s on 16 vCPUs (Intel Xeon).", "r²SCAN+rVV10 single point with independent-particle optics (12 atoms, 96 k-points, 1 k-point for the optics, 71 empty bands): 43 s on 16 vCPUs (Intel Xeon).", "Together these used 2.5 vCPU-hours."]}}